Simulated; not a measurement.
{"material": "amorphous Si₀.₉Al₀.₁O₀.₇₈N₀.₇₈ on 4H-SiC", "family": "amorphous insulators on GaN and silicon carbide", "design": {"channel": "4H-SiC", "host": "Si", "guest": "Al", "share": 0.1, "nitrogen": 0.5}, "what": "one cell of amorphous Si₀.₉Al₀.₁O₀.₇₈N₀.₇₈", "formula": "Al5N39O39Si45", "method": "Quenched from the melt with the learned potential PET-MAD, which also gave the vibrations, and relaxed with its cell in r²SCAN (our DFT code). The gap with vibrations is from one snapshot, so its difference from the gap at rest is noisy. A gap is at Γ. It passes over one filled level for every 20 anions, and up to as many empty ones that are spread over fewer than ten atoms. The optical permittivity is from r²SCAN in VASP.", "check_against_measurements": {"summary": "Barriers for holes were compared with 18 photoemission values from three groups, mostly of simple oxides on GaN. A change of insulator within one group's values was 0.63 eV off, against 1.03 eV for predicting no change, but among the metal oxides alone it was hardly better than predicting no change. Barriers for electrons failed the same check (1.6 eV off, no better than no change), and oxynitrides, the interface's own dipole and the other properties are unchecked.", "properties": {"barrier for holes": {"bar": "missed, with an error in a change of 0.63 eV, where 0.5 was allowed and predicting no change gives 1.03", "least_change_taken_as_resolved": "0.65 eV"}}, "failed": {"barrier for electrons": "an error in a change of 1.63 eV, against a bar of 0.50 and 1.60 for predicting no change"}}, "known_limit": "Against 12 measured cases on GaN and SiC, ten of this method's conduction edges were within about 0.8 eV, as often high as low. MgO's was about 3 eV too low, and that of an oxide of Al and Ti 1.5 eV too high. So a change in the barrier for electrons between insulators was no better than predicting none.", "caveats": ["By our own rule, a cell is partly crystallised if its cations' strongest Bragg peak is over half a perfect crystal's. Glassy ones have 0.15 to 0.4 of it, and some lie between.", "The hybrid's gaps of these glasses can miss those of real films by about 2 eV either way. Silica's is 9.9 eV against a measured 8.9 (Afanas'ev and Stesmans, 2000), and MgO's barriers on GaN are 2.3 eV for holes and 0.1 for electrons, against a measured 1.2 and 2.8 (Supardan and colleagues, 2019)."], "quench_ps": 13.8, "partly_crystallised": false, "density_g_cm3": 2.672, "optical_permittivity_zz": 3.013, "gap_ev": {"r2scan": 4.094, "hse06": 5.036, "dielectric_dependent_pbe0": 6.532, "dielectric_dependent_pbe0_with_vibrations": 6.39}, "cations": {"Al": {"anions_around": 4.0, "median_bond_angstrom": 1.856}, "Si": {"anions_around": 4.0, "median_bond_angstrom": 1.713}}, "largest_force_left_ev_angstrom": 0.028, "structure_from_learned_potential": {"lattice_angstrom": [[11.723, 0.0, 0.0], [0.0, 11.723, 0.0], [0.0, 0.0, 11.723]], "sites_fractional": [["N", 0.826, 0.8315, 0.6927], ["Si", 0.1809, 0.4789, 0.0325], ["N", 0.0054, 0.6367, 0.7602], ["Si", 0.6224, 0.9761, 0.9864], ["N", 0.5572, 0.2415, 0.7668], ["O", 0.2237, 0.5711, 0.7472], ["O", 0.9596, 0.9919, 0.0532], ["O", 0.5882, 0.1322, 0.5769], ["Si", 0.9011, 0.7381, 0.7858], ["Si", 0.9113, 0.8828, 0.397], ["O", 0.0029, 0.946, 0.4764], ["N", 0.4247, 0.0027, 0.4906], ["N", 0.5551, 0.6531, 0.9361], ["N", 0.6599, 0.4962, 0.8157], ["Si", 0.5104, 0.8816, 0.5032], ["O", 0.3594, 0.7514, 0.2891], ["Si", 0.3614, 0.3514, 0.4683], ["N", 0.7514, 0.0603, 0.7287], ["Si", 0.1136, 0.1928, 0.5786], ["Si", 0.2422, 0.0999, 0.7144], ["Si", 0.4641, 0.139, 0.8219], ["Si", 0.2836, 0.0091, 0.45], ["Si", 0.3618, 0.3363, 0.8875], ["Si", 0.1607, 0.2464, 0.1192], ["Si", 0.5047, 0.5105, 0.3592], ["Si", 0.8645, 0.2828, 0.2207], ["N", 0.824, 0.7829, 0.4668], ["Si", 0.0511, 0.9969, 0.5935], ["Si", 0.3381, 0.6431, 0.1855], ["Si", 0.3537, 0.197, 0.2598], ["O", 0.9237, 0.2186, 0.1166], ["N", 0.1025, 0.2705, 0.4672], ["N", 0.1719, 0.7798, 0.8729], ["N", 0.9938, 0.1239, 0.6369], ["Si", 0.6728, 0.1572, 0.8168], ["O", 0.9139, 0.5643, 0.3932], ["O", 0.7955, 0.1986, 0.3033], ["O", 0.4637, 0.945, 0.2212], ["N", 0.7311, 0.2749, 0.8822], ["Si", 0.1051, 0.8932, 0.8124], ["Si", 0.6923, 0.6049, 0.9326], ["O", 0.0768, 0.8887, 0.6763], ["N", 0.3474, 0.1834, 0.9064], ["N", 0.6468, 0.0383, 0.1089], ["Si", 0.5618, 0.0489, 0.2174], ["Si", 0.4519, 0.1183, 0.5759], ["Si", 0.9705, 0.5013, 0.6864], ["Si", 0.7324, 0.5855, 0.7213], ["O", 0.6021, 0.5173, 0.2623], ["Si", 0.7655, 0.0779, 0.3584], ["N", 0.1304, 0.4944, 0.3532], ["N", 0.4469, 0.566, 0.6924], ["N", 0.3561, 0.7223, 0.0624], ["O", 0.6341, 0.0464, 0.3375], ["N", 0.6542, 0.6751, 0.6315], ["O", 0.5308, 0.5915, 0.4652], ["O", 0.8512, 0.9767, 0.316], ["O", 0.3838, 0.2303, 0.5286], ["O", 0.2974, 0.2301, 0.136], ["Si", 0.019, 0.2277, 0.7536], ["O", 0.5264, 0.873, 0.9846], ["Si", 0.2535, 0.4678, 0.2772], ["Si", 0.8869, 0.8962, 0.9905], ["Si", 0.1631, 0.5272, 0.4951], ["O", 0.555, 0.8271, 0.3803], ["N", 0.1662, 0.2274, 0.7124], ["O", 0.8379, 0.5338, 0.6486], ["O", 0.9522, 0.541, 0.1771], ["Al", 0.9759, 0.1323, 0.0121], ["O", 0.1378, 0.1492, 0.0202], ["O", 0.2061, 0.6572, 0.4928], ["N", 0.2846, 0.4511, 0.5437], ["N", 0.2913, 0.3253, 0.3302], ["O", 0.4826, 0.1658, 0.2402], ["O", 0.9006, 0.7847, 0.0759], ["Si", 0.6105, 0.3531, 0.849], ["N", 0.7576, 0.9269, 0.9293], ["N", 0.957, 0.1891, 0.875], ["N", 0.388, 0.0901, 0.7055], ["Si", 0.6931, 0.044, 0.5927], ["Si", 0.8458, 0.4862, 0.0941], ["O", 0.3353, 0.3748, 0.7557], ["N", 0.6385, 0.9083, 0.5725], ["Al", 0.8786, 0.3289, 0.8804], ["O", 0.1263, 0.7941, 0.1249], ["O", 0.271, 0.4051, 0.9622], ["N", 0.9629, 0.7771, 0.3046], ["N", 0.3798, 0.5411, 0.2893], ["Si", 0.9897, 0.4866, 0.3053], ["Si", 0.0012, 0.7835, 0.169], ["Al", 0.2365, 0.8179, 0.0178], ["O", 0.7854, 0.0771, 0.4962], ["Si", 0.4982, 0.7463, 0.0291], ["N", 0.4308, 0.7704, 0.5543], ["Al", 0.3055, 0.7562, 0.4538], ["Si", 0.5102, 0.6509, 0.5905], ["Si", 0.1358, 0.6417, 0.8298], ["N", 0.1937, 0.0565, 0.5699], ["N", 0.5569, 0.7267, 0.1667], ["N", 0.183, 0.0202, 0.8259], ["Si", 0.8085, 0.94, 0.7905], ["Si", 0.7325, 0.7944, 0.585], ["O", 0.2736, 0.9654, 0.0217], ["N", 0.9661, 0.3691, 0.7478], ["Si", 0.857, 0.6854, 0.363], ["N", 0.5748, 0.0648, 0.8803], ["N", 0.4891, 0.4012, 0.9162], ["O", 0.9491, 0.3565, 0.3037], ["O", 0.7863, 0.3839, 0.1666], ["N", 0.2687, 0.1133, 0.3476], ["Al", 0.5023, 0.5432, 0.8394], ["Si", 0.3215, 0.4921, 0.6839], ["O", 0.1034, 0.2115, 0.238], ["O", 0.7537, 0.6733, 0.276], ["O", 0.2384, 0.8843, 0.4241], ["Si", 0.4879, 0.8165, 0.2622], ["O", 0.0553, 0.505, 0.5768], ["O", 0.4862, 0.3868, 0.4189], ["Si", 0.6586, 0.6233, 0.1914], ["Si", 0.1704, 0.225, 0.3578], ["Si", 0.2453, 0.0777, 0.949], ["O", 0.1098, 0.3705, 0.0884], ["N", 0.9525, 0.8719, 0.856], ["O", 0.1215, 0.5691, 0.9493], ["O", 0.8922, 0.4449, 0.9738], ["N", 0.7878, 0.6634, 0.8394], ["N", 0.2311, 0.5431, 0.1516], ["N", 0.7334, 0.5805, 0.0705]]}, "structure_after_r2scan": {"lattice_angstrom": [[11.709, 0.009, 0.138], [0.009, 11.483, 0.041], [0.138, 0.041, 11.876]], "sites_fractional": [["N", 0.828, 0.8333, 0.6917], ["Si", 0.183, 0.4769, 0.0378], ["N", 0.005, 0.6325, 0.7644], ["Si", 0.6245, 0.9806, 0.9872], ["N", 0.5563, 0.2434, 0.768], ["O", 0.2219, 0.5648, 0.7508], ["O", 0.9587, 0.9877, 0.051], ["O", 0.5877, 0.1384, 0.5786], ["Si", 0.9019, 0.7386, 0.7846], ["Si", 0.917, 0.88, 0.392], ["O", 0.0075, 0.9369, 0.4763], ["N", 0.4285, 0.0042, 0.4902], ["N", 0.5504, 0.6567, 0.9362], ["N", 0.6562, 0.4994, 0.816], ["Si", 0.5154, 0.8823, 0.5003], ["O", 0.3608, 0.7585, 0.29], ["Si", 0.3567, 0.3489, 0.4672], ["N", 0.7511, 0.0631, 0.7267], ["Si", 0.1118, 0.1895, 0.577], ["Si", 0.2411, 0.0998, 0.7131], ["Si", 0.4633, 0.1355, 0.8204], ["Si", 0.2876, 0.0091, 0.4516], ["Si", 0.3603, 0.3339, 0.8875], ["Si", 0.1596, 0.2407, 0.1221], ["Si", 0.5039, 0.5092, 0.3601], ["Si", 0.8739, 0.2909, 0.2184], ["N", 0.8222, 0.7838, 0.4658], ["Si", 0.0538, 0.9878, 0.5925], ["Si", 0.3405, 0.6474, 0.1891], ["Si", 0.3547, 0.1979, 0.2589], ["O", 0.9233, 0.2226, 0.1126], ["N", 0.096, 0.2647, 0.4642], ["N", 0.1705, 0.7755, 0.8735], ["N", 0.9943, 0.1153, 0.6398], ["Si", 0.6726, 0.1589, 0.8159], ["O", 0.9026, 0.5587, 0.3912], ["O", 0.8063, 0.2108, 0.3077], ["O", 0.4697, 0.9542, 0.2234], ["N", 0.7287, 0.2782, 0.882], ["Si", 0.1054, 0.8896, 0.8115], ["Si", 0.6876, 0.6094, 0.9305], ["O", 0.0823, 0.8802, 0.6766], ["N", 0.3463, 0.1792, 0.906], ["N", 0.6507, 0.0487, 0.1045], ["Si", 0.5689, 0.0591, 0.216], ["Si", 0.4523, 0.1184, 0.5772], ["Si", 0.9692, 0.5008, 0.6879], ["Si", 0.7312, 0.5884, 0.722], ["O", 0.5982, 0.5124, 0.2587], ["Si", 0.7728, 0.0858, 0.3598], ["N", 0.1326, 0.5063, 0.357], ["N", 0.4463, 0.5637, 0.6915], ["N", 0.3536, 0.7248, 0.0656], ["O", 0.6425, 0.0562, 0.3324], ["N", 0.6541, 0.6764, 0.6324], ["O", 0.5393, 0.5845, 0.4667], ["O", 0.861, 0.9842, 0.3193], ["O", 0.3783, 0.2287, 0.5318], ["O", 0.2967, 0.2261, 0.1377], ["Si", 0.0159, 0.2232, 0.7526], ["O", 0.5262, 0.879, 0.9924], ["Si", 0.255, 0.4702, 0.2806], ["Si", 0.8871, 0.8904, 0.9907], ["Si", 0.1632, 0.531, 0.4994], ["O", 0.5593, 0.83, 0.3767], ["N", 0.1625, 0.2281, 0.7079], ["O", 0.8386, 0.5379, 0.6501], ["O", 0.96, 0.5747, 0.1734], ["Al", 0.9743, 0.1302, 0.0111], ["O", 0.136, 0.1503, 0.0186], ["O", 0.207, 0.662, 0.5033], ["N", 0.2822, 0.4495, 0.5454], ["N", 0.2875, 0.3257, 0.3305], ["O", 0.4866, 0.1768, 0.2398], ["O", 0.8974, 0.7719, 0.0679], ["Si", 0.6072, 0.3551, 0.8496], ["N", 0.7588, 0.928, 0.9289], ["N", 0.9548, 0.186, 0.8752], ["N", 0.3879, 0.0878, 0.7058], ["Si", 0.6942, 0.0498, 0.5927], ["Si", 0.8475, 0.4989, 0.0886], ["O", 0.3358, 0.3687, 0.7561], ["N", 0.6401, 0.9116, 0.5712], ["Al", 0.878, 0.329, 0.882], ["O", 0.1168, 0.7649, 0.1211], ["O", 0.265, 0.3988, 0.9611], ["N", 0.9548, 0.77, 0.2981], ["N", 0.3788, 0.5467, 0.297], ["Si", 0.9963, 0.4984, 0.3082], ["Si", 0.9906, 0.7345, 0.1629], ["Al", 0.2253, 0.809, 0.0208], ["O", 0.7862, 0.0864, 0.496], ["Si", 0.4942, 0.7496, 0.0314], ["N", 0.4352, 0.7683, 0.5503], ["Al", 0.3098, 0.7553, 0.4551], ["Si", 0.5133, 0.6479, 0.589], ["Si", 0.1336, 0.6366, 0.8336], ["N", 0.1958, 0.054, 0.57], ["N", 0.5526, 0.7268, 0.1663], ["N", 0.1817, 0.0192, 0.8252], ["Si", 0.8098, 0.9425, 0.7907], ["Si", 0.7351, 0.7971, 0.5858], ["O", 0.2627, 0.9598, 0.0218], ["N", 0.9619, 0.3666, 0.7473], ["Si", 0.8477, 0.6851, 0.3626], ["N", 0.5747, 0.0638, 0.8792], ["N", 0.4846, 0.4036, 0.9155], ["O", 0.9678, 0.3662, 0.2864], ["O", 0.7981, 0.4007, 0.1738], ["N", 0.2724, 0.1115, 0.3481], ["Al", 0.498, 0.5476, 0.8383], ["Si", 0.3208, 0.4878, 0.6842], ["O", 0.1021, 0.1973, 0.239], ["O", 0.7465, 0.6712, 0.2762], ["O", 0.2417, 0.8836, 0.4266], ["Si", 0.4898, 0.8221, 0.2625], ["O", 0.0519, 0.5053, 0.5765], ["O", 0.4822, 0.3817, 0.4161], ["Si", 0.6544, 0.6226, 0.1904], ["Si", 0.167, 0.2188, 0.3563], ["Si", 0.2418, 0.0737, 0.9473], ["O", 0.1102, 0.37, 0.0984], ["N", 0.9525, 0.871, 0.8541], ["O", 0.121, 0.5661, 0.9549], ["O", 0.8976, 0.4486, 0.9745], ["N", 0.7855, 0.6658, 0.8379], ["N", 0.2399, 0.5388, 0.1529], ["N", 0.7301, 0.5855, 0.0671]]}, "run_times": ["r²SCAN and HSE06 on the channel's crystal in our DFT code (8 atoms): 8 s on 16 vCPUs (Intel Xeon).", "melt, quench and vibrations of the glass with PET-MAD, 6 runs (128 atoms): 2,176 to 3,354 s each on 4 vCPUs (AMD EPYC).", "r²SCAN relaxation of the glass in our DFT code, 6 runs (128 atoms): 141 to 323 s each on 16 vCPUs (Intel Xeon).", "levels of the glass in our DFT code, once with HSE06 and twice with dielectric-dependent PBE0, 6 runs (128 atoms): 265 to 355 s each on 16 vCPUs (Intel Xeon).", "melt and quench of the insulator on the channel with PET-MAD, 10 runs (303 atoms): 710 to 3,395 s each on 16 vCPUs (AMD EPYC, Intel Xeon).", "r²SCAN relaxation of the stack in our DFT code, 10 runs (399 atoms): 198 to 511 s each on 16 vCPUs (Intel Xeon)."]}